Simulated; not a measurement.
{"formula": "Cu7Ag", "space_group": "I4/mmm", "property": "phonon spectrum", "method": {"name": "harmonic phonons by finite displacements in r²SCAN", "program": "The DFT code for the forces and phonopy 4.13 for the interpolation, with our own scripts for the force constants and sums", "known_error": "In our tests on crystals that r²SCAN makes metals without moments, the entropy at 298 K was typically 2% from the measured one and at worst 13% too low (13 crystals), the highest optical frequency at Γ, without any longitudinal shift, typically 4% and at worst 14% (14), and the zone's boundary wasn't tested."}, "notes": ["The force constants are from frozen waves at 13 distinct wavevectors, on a superlattice that is at least 14 Å across.", "The electrons are smeared by 0.15 eV, which weakens any anomaly that comes from the Fermi surface.", "The sums over the modes are given whether or not the crystal survives to each temperature, and leave out anharmonicity, thermal expansion and the electrons' part.", "The k-points can move a metal's low modes far: in our tests a denser mesh raised one by half in one metal, and made a large imaginary one real in another.", "An instability that the Fermi surface causes between the calculated wavevectors could be missed, as could a weak one to a uniform strain.", "The Debye temperature is that of a Debye spectrum with the same mean frequency, and can lie far from the usual one, which rests on the sound waves.", "The dispersion's lines are in the reciprocal axes of the conventional cell, and run from Γ up to the wave that doubles the primitive cell. A point with * is interpolated, which is least sure for the lowest branches, and can make a real mode imaginary.", "Wavevectors q are in the reciprocal axes of the conventional cell."], "structure": {"cell": {"a": 3.659, "c": 14.571}, "sites": [["Cu", "2a", 0, 0, 0], ["Cu", "4e", 0, 0, 0.2501], ["Cu", "8g", 0, 0.5, 0.1314], ["Ag", "2b", 0, 0, 0.5]], "relaxed_in": "r²SCAN", "starting_structure": "a calculated one from the Open Quantum Materials Database"}, "values": {"has_imaginary_modes": false, "highest_frequency_cm-1": 249, "optical_frequencies_at_gamma_cm-1": [106, 106, 116, 122, 122, 163, 163, 169, 171, 171, 172, 174, 178, 182, 188, 188, 228, 228, 228, 228, 241], "frequencies_at_zone_boundary_cm-1": {"q = (0, 0, 1)": [62, 62, 65, 65, 94, 100, 118, 136, 136, 164, 164, 170, 170, 171, 176, 178, 194, 194, 212, 212, 214, 236, 238, 238], "q = (1/2, 1/2, 0)": [68, 74, 91, 104, 104, 108, 125, 129, 130, 130, 130, 132, 132, 150, 163, 173, 199, 210, 221, 233, 236, 239, 242, 249], "q = (1/2, 0, 1/2)": [90, 94, 108, 114, 114, 120, 120, 130, 139, 148, 159, 169, 171, 175, 180, 186, 191, 201, 205, 205, 212, 215, 218, 221]}, "dispersion_cm-1": {"(ζ, 0, 0)": {"ζ = 0": [0, 0, 0, 106, 106, 116, 122, 122, 163, 163, 169, 171, 171, 172, 174, 178, 182, 188, 188, 228, 228, 229, 229, 241], "ζ = 1/4*": [63, 64, 97, 102, 102, 114, 126, 133, 145, 150, 155, 161, 171, 172, 174, 186, 195, 199, 202, 217, 219, 222, 224, 232], "ζ = 1/2": [91, 96, 104, 112, 116, 116, 123, 137, 139, 144, 162, 168, 171, 172, 179, 188, 195, 199, 201, 206, 214, 216, 219, 220], "ζ = 3/4*": [50, 59, 86, 96, 112, 130, 137, 138, 144, 152, 155, 159, 162, 173, 174, 179, 188, 201, 206, 217, 219, 224, 228, 233], "ζ = 1": [62, 62, 65, 65, 94, 100, 118, 136, 136, 164, 164, 170, 170, 171, 176, 178, 194, 194, 212, 212, 214, 236, 238, 238]}, "(ζ, ζ, 0)": {"ζ = 0": [0, 0, 0, 106, 106, 116, 122, 122, 163, 163, 169, 171, 171, 172, 174, 178, 182, 188, 188, 228, 228, 229, 229, 241], "ζ = 1/8*": [26, 46, 78, 103, 111, 113, 119, 120, 151, 158, 161, 165, 172, 175, 176, 183, 184, 193, 197, 222, 225, 228, 229, 237], "ζ = 1/4": [52, 89, 98, 102, 110, 111, 115, 135, 139, 146, 151, 153, 165, 166, 169, 173, 192, 195, 219, 222, 223, 227, 230, 233], "ζ = 3/8*": [69, 93, 93, 101, 107, 108, 127, 128, 129, 132, 137, 142, 146, 150, 163, 186, 187, 212, 212, 231, 234, 236, 237, 240], "ζ = 1/2": [68, 74, 91, 104, 104, 108, 125, 129, 130, 130, 130, 132, 132, 150, 163, 173, 199, 210, 221, 233, 236, 239, 242, 249]}, "(0, 0, ζ)": {"ζ = 0": [0, 0, 0, 106, 106, 116, 122, 122, 163, 163, 169, 171, 171, 172, 174, 178, 182, 188, 188, 228, 228, 229, 229, 241], "ζ = 1/4*": [16, 16, 25, 100, 100, 116, 126, 126, 158, 162, 162, 171, 171, 172, 174, 178, 189, 189, 192, 224, 224, 233, 233, 240], "ζ = 1/2": [32, 32, 50, 90, 90, 116, 131, 131, 140, 162, 162, 171, 171, 172, 174, 178, 190, 190, 203, 219, 219, 236, 236, 239], "ζ = 3/4*": [48, 48, 74, 77, 77, 114, 122, 134, 134, 163, 163, 170, 170, 171, 175, 178, 193, 193, 211, 214, 214, 237, 237, 237], "ζ = 1": [62, 62, 65, 65, 94, 100, 118, 136, 136, 164, 164, 170, 170, 171, 176, 178, 194, 194, 212, 212, 214, 236, 238, 238]}}, "density_of_states": {"bin_width_cm-1": 20, "percent_of_modes": [0, 0, 1, 4, 8, 11, 13, 12, 15, 9, 10, 15, 1]}, "mean_frequency_cm-1": 159, "mean_frequency_by_element_cm-1": {"Cu": 162, "Ag": 143}, "debye_temperature_of_the_mean_frequency_K": 306, "widest_gap_cm-1": 0, "zero_point_energy_meV_per_atom": 29.6, "vibrational_free_energy_meV_per_atom": {"50 K": 29, "100 K": 26, "200 K": 7, "298 K": -23, "600 K": -157, "1000 K": -396}, "vibrational_entropy_J_per_K_mol_atoms": {"50 K": 2.8, "100 K": 10.8, "200 K": 24.5, "298 K": 33.7, "600 K": 50.6, "1000 K": 63.2}, "isochoric_heat_capacity_J_per_K_mol_atoms": {"50 K": 6.8, "100 K": 16.3, "200 K": 22.2, "298 K": 23.6, "600 K": 24.6, "1000 K": 24.8}, "isochoric_specific_heat_at_298_K_J_per_g_K": 0.342, "mean_on_site_force_constant_N_per_m": {"Cu": 107, "Ag": 152}, "rms_displacement_along_one_axis_at_298_K_Å": {"Cu": 0.085, "Ag": 0.079}, "rms_displacement_along_one_axis_at_0_K_Å": {"Cu": 0.043, "Ag": 0.036}, "rms_displacement_by_axis_at_298_K_Å": {"Cu": {"c": 0.086, "perpendicular to c": 0.085}, "Ag": {"c": 0.08, "perpendicular to c": 0.079}}}, "ground_state": {"method": "r²SCAN", "program": "dft", "energy_above_hull_meV_per_atom": 55, "magnetic_order": "none"}, "notes_on_the_results": {"notes": ["The zone's boundary is listed only where a wave doubles the cell. The softest mode there has 100% of its kinetic energy on Cu, and moves the atoms mostly perpendicular to c. Cu moves furthest.", "The spectrum has no gap wider than 6 cm⁻¹."]}, "run_times": {"this_property": ["r²SCAN single point (8 atoms, 1,600 k-points): 40 s on 4 vCPUs (Intel Xeon).", "r²SCAN single point, 77 runs: from 30 s (8 atoms, 1,600 k-points) to 17 min (32 atoms, 400 k-points) on 16 vCPUs, summing to 9.1 h.", "phonopy, phonon spectrum and thermal properties from given force constants (8 atoms): 2 s on 4 vCPUs (Intel Xeon).", "phonopy, phonon density of states from given force constants (8 atoms): 2 s on 4 vCPUs (Intel Xeon).", "phonopy, phonon dispersion from given force constants (8 atoms): 2 s on 4 vCPUs (Intel Xeon).", "Together these used 146 vCPU-hours."]}}